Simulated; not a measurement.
{"formula": "Pt3P2S8", "space_group": "P-3m1", "property": "electronic permittivity and Born charges", "method": {"name": "HSE06 perturbation theory, with the ions held, on the structure from r²SCAN+rVV10", "program": "dft", "known_error": "In our tests of HSE06 on 19 crystals without moments, the electronic permittivity was typically 2% from the measured one, and at worst 35% too low."}, "notes": ["The indices and the reflectance, at normal incidence, hold well below the gap and above the vibrations, and the polarisability is by Clausius and Mossotti's relation. A single permittivity is a mean over directions, and the single index and the reflectance follow from the mean electronic permittivity. The principal indices are listed lowest first, and the birefringence is their spread.", "Tensors have x along a and y in the plane of a and b, and a Born tensor is that of the atom at its site's listed position, with a row for each direction of the field. An element's sites are numbered in the structure's order.", "The structure's stability wasn't tested in HSE06.", "The values leave out spin–orbit coupling.", "The remaining notes are on the crystal's structure and ground state.", "The gap in r²SCAN+rVV10 is typically 20 to 30% too narrow, by our tests.", "With spin–orbit coupling a gap in r²SCAN+rVV10 is usually too narrow, so it needn't be nearer the real one than the gap without."], "values": {"electronic_permittivity": 5.53, "refractive_index": 2.35, "principal_refractive_indices": [2.333, 2.333, 2.391], "birefringence": 0.058, "reflectance_below_the_gap": 0.163, "electronic_polarisability_Å3_per_formula_unit": 44.2, "electronic_permittivity_tensor": [[5.44, 0, 0], [0, 5.44, 0], [0, 0, 5.72]], "born_charges_e": [{"site": "Pt", "mean": -0.04, "tensor": [[-0.29, 0, 0], [0, 0.26, -0.61], [0, -0.33, -0.08]]}, {"site": "P", "mean": 2.66, "tensor": [[1.45, 0, 0], [0, 1.45, 0], [0, 0, 5.09]]}, {"site": "S1", "mean": -1.19, "tensor": [[-0.4, 0, 0], [0, -0.4, 0], [0, 0, -2.77]]}, {"site": "S2", "mean": -0.47, "tensor": [[-0.2, -0.24, -0.34], [-0.24, -0.48, 0.2], [0.1, -0.06, -0.73]]}]}, "structure": {"cell": {"a": 6.949, "c": 7.352}, "sites": [["Pt", "3e", 0.5, 0, 0], ["P", "2d", "1/3", "2/3", 0.3327], ["S", "2d", "1/3", "2/3", 0.5918], ["S", "6i", 0.1815, 0.8185, 0.1795]], "relaxed_in": "r²SCAN+rVV10", "starting_structure": "a calculated one, made by putting other elements into a structure from the Materials Project or the Crystallography Open Database and relaxing it with the learned potential PET-OMat"}, "ground_state": {"method": "r²SCAN+rVV10", "program": "dft", "energy_above_hull_meV_per_atom": 53, "magnetic_order": "none"}, "run_times": {"this_property": ["HSE06 single point (13 atoms, 18 k-points): 6 s on 16 vCPUs (AMD EPYC).", "HSE06 DFPT permittivity and Born charges with their ground state (13 atoms, 18 k-points, further k-points of its own for the field's response): 34 s on 16 vCPUs (AMD EPYC).", "Together these used 11 vCPU-minutes."]}}